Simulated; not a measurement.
{"formula": "MgCd2ZnSe4", "space_group": "I-4", "property": "point defect", "of": {"defect": "In on Cd's site", "site": ["Cd", "2b", 0, 0, 0.5]}, "method": {"name": "r²SCAN+rVV10 supercell at one k-point, searched from several starting structures in PBEsol, corrected for its size, and set against HSE06's band edges", "program": "VASP 6.6.1, with our DFT code for the band edges and the permittivity, and pydefect 0.10.1 for the correction", "known_error": "Twenty donors' levels were 0.15 eV from measured ones on average, but the seven deeper than 0.1 eV were 0.4 off and the worst 1.4; formation energies were 0.5 eV off for Schottky and Frenkel pairs, nearly all in halides, and a like calculation of neutral oxygen vacancies was 0.8 eV off."}, "notes": ["Charges from +1 to −1 were calculated, in a supercell of 48 atoms whose images lie 11.1 Å apart. There, at one mean-value k-point, away from Γ, VASP relaxed eleven defect structures with PBEsol, and then, with r²SCAN+rVV10, the best at each charge that the defect held. A relaxation stops, often at its first step in the second functional, once it is predicted to gain under 4 meV more in the first or 8 meV in the second, and that gain is counted. One that runs out of steps may have up to 50 meV left. The size correction (after Kumagai and Oba) uses a static permittivity of 8.8. Of two sites it is on the one that is lowest at a charge of +1, by 0.04 eV in PBEsol. Its other charges were started only there, and on another site its levels may differ.", "Only the nearest neighbours are listed, so longer bonds may be left out.", "The remaining notes are on the crystal's structure and ground state.", "The gap in r²SCAN+rVV10 is typically 20 to 30% too narrow, by our tests."], "structure": {"cell": {"a": 5.946, "c": 11.843}, "sites": [["Mg", "2a", 0, 0, 0], ["Cd", "2b", 0, 0, 0.5], ["Cd", "2c", 0, 0.5, 0.25], ["Zn", "2d", 0, 0.5, 0.75], ["Se", "8g", 0.2299, 0.2579, 0.8716]], "relaxed_in": "r²SCAN+rVV10", "starting_structure": "a calculated one from the Open Quantum Materials Database"}, "values": {"host_band_gap_eV": 2.23, "stable_charges": [1, 0], "transition_levels": [{"charges": "+1/0", "above_valence_band_eV": 2.2, "below_conduction_band_eV": 0.03, "kind": "shallow donor"}], "formation_energy_with_fermi_level_at_valence_band_top_eV": {"+1": -1.38, "0": 0.82, "-1": 3.65}, "formation_energy_with_fermi_level_in_mid_gap_eV": -0.26, "growth_for_these_energies": {"favours_the_defect": "most", "chemical_potentials_from_elements_at_0_K_eV": {"In": -0.38, "Cd": -0.53}, "in_equilibrium_with": ["the phases into which the crystal would decompose, in its place", "solid MgSe from the Materials Project", "solid ZnSe from the Materials Project", "solid InSe from the Materials Project"]}}, "ground_state": {"method": "r²SCAN+rVV10", "program": "our DFT code", "energy_above_hull_meV_per_atom": 12, "magnetic_order": "none"}, "notes_on_the_results": {"notes": ["Aligned by the mean electrostatic potential, HSE06's valence-band top lies 0.30 eV below r²SCAN+rVV10's, and its conduction-band bottom 0.21 eV above r²SCAN+rVV10's, whose gap is 1.72 eV with the supercell's settings. Unless it is said below, a deep level stays put while those edges move, so its depth changes by that edge's shift.", "The level (+1/0) is shallow: no deeper state of its electron was found by a search that began in PBEsol, and a hydrogen-like model with a calculated band mass of 0.15 free-electron masses binds it by roughly 0.027 eV. No negative state was found to be stable in the gap (though the crossing (+1/−1) lies only 0.28 eV inside the conduction band).", "At a charge of +1, it has 4 Se at 2.58 Å, where Cd had 4 Se at 2.64 Å.", "At a charge of −1 it or the atoms near it can rearrange, but the best such structure that was found misses being stable by 0.60 eV where it comes nearest: it has 4 Se at 2.82 to 3.31 Å, 1 Cd at 3.22 Å and 1 Mg at 3.25 Å, where Cd had 4 Se at 2.64 Å, and lies 1.1 Å off the site.", "These energies put the crystal 12 meV per atom above its competing phases of other formulas, which is within the functional's error, so it is taken as level with them, which narrows the chemical potentials' range or fixes them.", "With the Fermi level less than 1.38 eV above the valence-band top its energy is below zero, so it would form until it had pushed the Fermi level back."]}, "run_times": {"this_property": ["Our DFT code, r²SCAN single point, 2 runs (8 atoms): 6 s (4×4×4 k-mesh) and 14 s (200 k-points) on 4 vCPUs.", "Our DFT code, r²SCAN single point with band energies, 3 runs (8 atoms): from 11 s (4×4×4 k-mesh, bands at 62 k-points) to 14 s (5×5×5 k-mesh, bands at 4 k-points) on 4 vCPUs, summing to 39 s.", "Our DFT code, HSE06 single point (8 atoms, 4×4×4 k-mesh): 39 s on 16 vCPUs (AMD EPYC).", "Our DFT code, r²SCAN DFPT Γ-point phonons, permittivity and Born charges with their ground state (8 atoms, 75 k-points, further k-points of its own for the field's response): 43 s on 16 vCPUs (AMD EPYC).", "pydefect, finite-size charge corrections, 15 runs: 2 to 3 s each on 4 vCPUs (AMD EPYC), summing to 37 s.", "Its runs, timed or not, include those on the perfect crystal, and any on an element, but not those behind its hull of competing phases."]}}